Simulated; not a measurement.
{"step": "Ti(NH3)* → Ti(NH2)* + H*", "face": "TiN(100)", "about": "Part of a network of reactions for the thermal atomic layer deposition of TiN on itself. The slab was cut from the crystal at rev-vdW-DF2's lattice (a = 4.230 Å), and is 6.4 Å thick, with its lowest 50% of atoms held and N and Ti outermost. In rev-vdW-DF2 it had the lowest surface energy of 6 endings with the film's own formula, of 6 low-index faces that aren't polar, each in its smallest cell. In rev-vdW-DF2's tests of this slab with Cl, CO and an adatom, a finer k-mesh than the energies' moved an energy of adsorption by up to 0.03 eV (1.4%), a wider cell (where the site was the same) by 0.010 eV (0.5%), and more held layers by 0.12 eV (6.2%), where the percentages are of those energies' mean size. Its low work function can bring the program's warning of density in the vacuum, but 7.5 Å more vacuum moved the energies of NH₃, NH₂ and Br by under 0.001 eV (0.1% of their binding). Vibrations are taken on a rigid slab, so by the reduced mass the stretch of a bond to one of its N, other than H's, can be a quarter or more too low.", "method": "Plane-wave PAW DFT in our DFT code. rev-vdW-DF2 made the structures and vibrations, from starts that learned potentials proposed, and r²SCAN+rVV10, optB88-vdW and RPBE are single points on those structures. optB88-vdW is close kin to rev-vdW-DF2, so their agreement shows little, and RPBE has no dispersion, so it binds large fragments too weakly. A star marks what is adsorbed. Each fragment is alone in its cell on a clean face, where a film that grows is crowded and rough. Energies are electronic, with no zero-point energy unless they say so. The slab is Ti48N48, with its lowest 48 atoms held, in a cell of 1.07 nm² by 25 Å, with a dipole correction. Its k-mesh is 2×2 shifted for structures and 3×3 for energies, which are extrapolated from a Gaussian smearing of 0.2 eV. Each energy had a search for lower electronic states. rev-vdW-DF2's also tested for a magnet, and the other methods have spin only where it found one. Wavenumbers are with the slab held still, so by the reduced mass the stretch of a bond to one of its atoms is too low, by up to about half where that atom is much the lighter. Reactants and products are each at their lowest found, and apart, from runs that aren't among those timed here. Atoms count as bonded within 1.22 times the sum of their covalent radii plus 0.1 Å, and hollows of different stacking aren't told apart.", "search": "The learned potential PET-MAD began 18 scans and 40 guesses with the bonds half made, and refined the lowest, which it also tried at 24 other places. Another learned potential climbed from 32 copies of the lowest tops. DFT tried 3 of the lowest paths, and a lower one may exist. Moves between sites and conformers are taken to be faster than the step. One calculator jumped between all these structures, which is the likely cause of any warning on its trajectory's energy.", "known_errors": ["Against 15 barriers of small molecules on Ru, Rh, Ir and NiAl, derived from measurements (three are those of functionals that match molecular beams, one of them RPBE), the mean absolute error was 0.41 eV (46% of the mean size) in rev-vdW-DF2, 0.50 (55%) in r²SCAN+rVV10, 0.35 (39%) in optB88-vdW and 0.16 (18%) in RPBE. On average rev-vdW-DF2 put the 7 from the gas 0.56 eV (77%) too low, the 5 splittings on the surface 0.29 eV (31%) too low and the 3 recombinations 0.28 eV (22%) too high. In rev-vdW-DF2, 29 differences between them of over 0.2 eV (0.87 on average) were 58% off, and 86% had the right sign. So rev-vdW-DF2 missed our pass mark (0.2 eV and 25%, with differences under 50% off and 85% right in sign). RPBE met it. Trends between faces are barely tested. No measured case had a halogen, a precursor or a large ligand, or was on Mo or a silicide.", "In all 26 whole reactions that were checked against tabulated enthalpies (of metal halides, carbonyls and RuO₄), all four methods put the way from the gaseous precursor to the film too far uphill, by a mean 1.6 to 1.9 eV a molecule (47% to 57% of the mean size). Their spread doesn't show this error, and how it's shared among the steps is unknown.", "A random 162 steps were searched again on PET-MAD alone, about three times as hard and from another seed. In rev-vdW-DF2 its top was over 0.1 eV lower (about 14% of a typical barrier) in 24, and that much higher in 11. Only 10 of the lower ones were converged saddles that lead to the products, and those were at most 0.5 eV lower.", "As a test of the program alone, VASP made r²SCAN+rVV10 single points on the same structures for 1099 steps of smaller fragments without spin. Its barriers differed from our DFT code's by a mean 0.004 eV (0.6% of their mean size), and by at most 0.03."], "outcome": "The top is a saddle that was converged on DFT's forces, with a negative curvature along its mode. DFT relaxations from its two sides gave the structures before and after it. Those could stop at 0.05 eV/Å, so either may be a shelf and no true minimum.", "top_above_the_reactants_eV": {"rev-vdW-DF2": 0.53, "r²SCAN+rVV10": 0.32, "optB88-vdW": 0.49, "RPBE": 0.45, "range": "0.21 eV, 47% of their mean size (0.21 eV without RPBE)"}, "reaction_energy_eV": {"rev-vdW-DF2": -0.34, "r²SCAN+rVV10": -0.83, "optB88-vdW": -0.49, "RPBE": -0.27, "range": "0.56 eV, 116% of their mean size (0.49 eV without RPBE)", "signs": "agree"}, "rates": {"about": "By transition-state theory, at kT/h over the highest in free energy of the top and the two sides, with no tunnelling, diffusion or count of equivalent paths. Where two fragments meet, a constant is per site, and is to be multiplied by both coverages. The adsorbate's atoms vibrate harmonically on a rigid slab, with imaginary modes and those under 50 cm⁻¹ raised to that, which understates the entropy of what is loosely bound.", "°C": [200, 300, 400], "forward": {"rev-vdW-DF2_zero_point_change_to_the_top_eV": -0.18, "rev-vdW-DF2_prefactor_over_the_top_at_300_°C_per_s": "5.5e+12", "log10_rate_constant_per_s": {"rev-vdW-DF2": [9.0, 9.7, 10.2], "r²SCAN+rVV10": [11.3, 11.6, 11.8], "optB88-vdW": [9.4, 10.0, 10.5], "RPBE": [9.9, 10.4, 10.8], "range": [2.3, 1.9, 1.6], "range_without_RPBE": [2.3, 1.9, 1.6]}}, "backward": {"rev-vdW-DF2_zero_point_change_to_the_top_eV": -0.01, "rev-vdW-DF2_prefactor_over_the_top_at_300_°C_per_s": "5.7e+13", "log10_rate_constant_per_s": {"rev-vdW-DF2": [4.5, 6.2, 7.3], "r²SCAN+rVV10": [1.6, 3.8, 5.3], "optB88-vdW": [3.3, 5.2, 6.5], "RPBE": [6.2, 7.6, 8.5], "range": [4.6, 3.8, 3.2], "range_without_RPBE": [2.9, 2.4, 2.0]}}}, "in_rev-vdW-DF2": {"apart": {"Ti(NH3)*": "Ti to 2 N and 2 Ti", "Ti(NH2)*": "Ti to 1 N and 4 Ti; N to 1 Ti", "H*": "H to 1 Ti"}, "along_the_path": {"before": {"eV_against_the_top_on_the_structures_mesh": -0.5, "parting_N2–H3_Å": 1.03, "bonded": "Ti to 1 N and 4 Ti"}, "top": {"eV_against_the_top_on_the_structures_mesh": 0.0, "parting_N2–H3_Å": 1.36, "bonded": "Ti to 1 N and 4 Ti"}, "after": {"eV_against_the_top_on_the_structures_mesh": -2.24, "parting_N2–H3_Å": 3.9, "bonded": "Ti to 1 N and 4 Ti; N to 1 Ti; H to 1 Ti"}}, "at_the_top": {"bonds_to_the_slab_Å": {"Ti1–N(s)": [1.93], "Ti1–Ti(s)": [2.77, 2.95, 2.97, 3.16]}, "own_bonds_Å": {"Ti1–N2": 2.06, "Ti1–H3": 1.86, "N2–H4": 1.02, "N2–H5": 1.02}, "bader_charge_e": 0.4, "bader_charges_e": {"Ti1": 0.86, "N2": -1.14, "H3": -0.04, "H4": 0.36, "H5": 0.36}, "work_function_eV": {"clean": 3.17, "with_it": 3.0}, "d_band_centre_of_the_bonded_atoms_when_clean_eV": 0.79, "moment_of_the_cell_μB": 0.7, "largest_move_of_a_slab_atom_Å": 0.12, "wavenumbers_cm-1": "1209i 34 74 90 172 254 272 415 503 743 1088 1439 1525 3378 3467", "structure_Å": "Ti1 0.00 0.00 1.89; N2 1.23 0.23 3.53; H3 1.78 0.36 2.29; H4 1.81 -0.51 3.95; H5 1.47 1.12 3.97; Ti(s) -0.70 2.10 -0.09; Ti(s) 1.91 0.40 -0.07; Ti(s) -2.40 -0.47 -0.12; Ti(s) 0.16 -2.18 -0.09; N(s) -0.24 -0.04 -0.03"}}, "run_times": ["a search for a fragment's poses with the learned potential PET-MAD (101 atoms): 209 s on 16 vCPUs (AMD EPYC).", "a search for a step's saddles with the learned potential PET-MAD (101 atoms): 1,087 s on 16 vCPUs (AMD EPYC).", "rev-vdW-DF2 search for a saddle and its ends in our DFT code, with the learned potential PET-MAD choosing the steps (101 atoms): 1,619 s on 16 vCPUs (AMD EPYC).", "rev-vdW-DF2 relaxation of a slab in our DFT code (96 atoms): 72 s on 16 vCPUs (Intel Xeon).", "rev-vdW-DF2 single point on a slab in our DFT code, with a search for lower electronic states, 2 runs (96 atoms): 53 to 339 s each on 16 vCPUs (AMD EPYC, Intel Xeon).", "r²SCAN+rVV10 single point on a slab in our DFT code, with a search for lower electronic states (96 atoms): 141 s on 16 vCPUs (AMD EPYC).", "optB88-vdW single point on a slab in our DFT code, with a search for lower electronic states (96 atoms): 53 s on 16 vCPUs (AMD EPYC).", "RPBE single point on a slab in our DFT code, with a search for lower electronic states (96 atoms): 125 s on 16 vCPUs (Intel Xeon).", "searches for saddles and their ends with a learned potential, and not DFT (101 atoms): 22 s on one shared H100.", "rev-vdW-DF2 single point on a slab in our DFT code, with a search for lower electronic states (101 atoms): 657 s on 32 vCPUs (Intel Xeon).", "r²SCAN+rVV10 single point on a slab in our DFT code, with a search for lower electronic states (101 atoms): 2,157 s on 32 vCPUs (AMD EPYC).", "optB88-vdW single point on a slab in our DFT code, with a search for lower electronic states (101 atoms): 248 s on 32 vCPUs (Intel Xeon).", "RPBE single point on a slab in our DFT code, with a search for lower electronic states (101 atoms): 543 s on 32 vCPUs (Intel Xeon).", "rev-vdW-DF2 force constants of an adsorbate by finite differences in our DFT code (101 atoms): 911 s on 16 vCPUs (AMD EPYC)."]}